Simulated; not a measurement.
{"title": "In(CH₃)₂* → InCH₃* + CH₃*, at two bonded surface atoms (Ga–CH₃ and As–In(CH₃)₂) on GaAs(110)", "sort": "decomposition of an adsorbed fragment", "process": "epitaxy on GaAs from the vapour, or its doping, pretreatment or contamination", "equation": "In(CH₃)₂* → InCH₃* + CH₃*", "surface": "GaAs(110): unreconstructed, and the face of cleavage rather than the usual one of growth. It is clean but for the reacting site. The site is two bonded surface atoms (Ga and As), of which the first bears CH₃ and the second In(CH₃)₂. In the equation, * marks a group on the surface.", "series": [{"series": "decomposition of an adsorbed fragment, as the reaction changes (crystal: GaAs; face: (110); cover of the other sites: none; site: two bonded surface atoms; group's atom: the anion; other atom's group: CH₃)", "what_changes": "the reaction", "here": "In(CH₃)₂* → InCH₃* + CH₃*, at two bonded surface atoms (Ga–CH₃ and As–In(CH₃)₂)"}, {"series": "decomposition of an adsorbed fragment, as the crystal changes (reaction: In(CH₃)₂* → InCH₃* + CH₃*; face: (110); cover of the other sites: none; site: two bonded surface atoms; group's atom: the anion; other atom's group: CH₃)", "what_changes": "the crystal", "here": "GaAs, at two bonded surface atoms (Ga–CH₃ and As–In(CH₃)₂)"}], "method": {"slab": "The slab has 5 atomic layers, and was built at the bulk's r²SCAN+rVV10 lattice constants. Its lowest layer is held, as is the underside's ending of H. The top's reconstruction and cover were chosen, and weren't tested against others. For this record DFT relaxed all but the 24 held atoms of the slab's 85 (Ga₃₀InAs₃₀C₃H₂₁), in a periodic cell of 11.98 by 11.30 Å at 90° (1.35 nm²) that is 27.5 Å high.", "dft": "Plane-wave PAW DFT in our DFT code, with a cutoff of 510 eV (around which the plane waves fade out), a 2×2 mesh of k-points shifted from Γ by 0.5 and 0.5 of a step, Gaussian smearing of 0.02 eV and a dipole correction. Structures were converged on r²SCAN+rVV10's own forces, to 0.03 eV/Å unless a doubt says otherwise, by our optimiser, in which a learned potential only chooses the next point. Each energy is then a single point with a search for lower electronic states, magnetic ones included. The values in HSE06-D3(BJ), rev-vdW-DF2, RPBE and ωB97M-V are such single points on r²SCAN+rVV10's structures, and not those methods' own minima or saddles. RPBE has no dispersion term, so can put a state that dispersion binds, as it does a large adsorbed molecule, far too high.", "search": "Paths were searched with the potential PET-MAD (PET-MAD-S 1.6, learned from r²SCAN without spin), with D3(BJ) added. From 17 choices of reacting atoms it relaxed 110 poses with the bonds half made, tried to climb from 17 of them to saddles, and drove the bonds from 10 other starts, and found 10 paths, repeats included. The choices were of these sorts: the group's CH₃ moves to a surface Ga atom that is bonded to its site, and its In atom bonds to a surface Ga atom that is bonded to its site; the group's CH₃ moves to a surface Ga atom that is bonded to its site, and its In atom bonds to a surface Ga atom that is three or more bonds from its site; the group's CH₃ moves to a surface Ga atom that is bonded to its site, and its In atom bonds to a surface As atom that is two bonds from its site; the group's CH₃ moves to a surface Ga atom that is three or more bonds from its site, and its In atom bonds to a surface Ga atom that is bonded to its site; the group's CH₃ moves to a surface Ga atom that is three or more bonds from its site, and its In atom bonds to a surface Ga atom that is three or more bonds from its site; the group's CH₃ moves to a surface Ga atom that is three or more bonds from its site, and its In atom bonds to a surface As atom that is two bonds from its site; the group's CH₃ moves to a surface As atom that is two bonds from its site, and its In atom bonds to a surface Ga atom that is bonded to its site; the group's CH₃ moves to a surface As atom that is two bonds from its site, and its In atom bonds to a surface Ga atom that is three or more bonds from its site. 2 of the lowest paths were then tried in DFT. The record gives one that runs downhill from the gas if there is one, and otherwise the lowest, preferring those without side reactions. Each saddle has a negative curvature in DFT, and was followed down on both sides. A lower path, or another reaction altogether, may exist.", "zero_point_terms": "They are harmonic, from the vibrations of 18 atoms at and around the reacting bonds, with all the others held. Each is for r²SCAN+rVV10's own states, and needn't suit a method whose value is between others.", "warnings": "The optimiser's points go through the program's interface for dynamics, which can warn of a trajectory's energy whenever the search jumps to an unrelated structure. A real change of electronic state at a given structure shows against its single point, and is then listed as a doubt."}, "known_errors": ["This sort of step missed our check against measurements. Against a barrier that we estimated from the measured lifetime of SiH₃ on Si(001) and an assumed prefactor, with zero-point terms added and the lowest of our mechanisms, r²SCAN+rVV10 was 0.34 eV too low (36% of its size). On the same structures the error was 0.34 eV (37%) in HSE06-D3(BJ), 0.53 eV (56%) in rev-vdW-DF2, 0.40 eV (43%) in RPBE.", "In 94 random steps of this kind, a second search with two to four times the tries found a path more than 0.1 eV lower, or one with no barrier, in 6, where barriers averaged 1.0 eV. Six slower ones hadn't ended, and neither search can find a mechanism that wasn't among its routes.", "On our structures, mostly of non-metals, VASP's single points repeated 133 of r²SCAN+rVV10's barriers to 0.008 eV on average (1% of their mean size), and 159 reaction energies to 0.012 eV (1%). A finer k-mesh moved such values by under 0.01 eV on average (under 1%), and by 0.17 eV at most.", "Energies are electronic ones, extrapolated to no smearing, with no zero-point, thermal or entropy terms and no spin–orbit coupling. They hold for this slab and coverage, and the slab's size wasn't varied for this case."], "doubts": ["Some of these results are doubtful; see the notes after them."], "reacting_bonds": {"site_and_mechanism": "the group's CH₃ moves to a surface Ga atom that is three or more bonds from its site, and its In atom bonds to a surface As atom that is two bonds from its site", "bonds_to_form": ["C78–Ga10", "In77–As1"], "bonds_to_break": ["In77–C78"]}, "outcome": "One saddle was found on the path. After that the atoms had to be dragged into the product's bonding, and fell out of it when they were let go, so the path's end is no minimum.", "values": [{"quantity": "barrier, for a part of the step", "definition": "The energy of the saddle less that of the path's start. In ωB97M-V, another of the path's saddles or minima gives a larger value, which is the one given.", "eV": {"r²SCAN+rVV10": 0.21, "HSE06-D3(BJ)": 0.24, "rev-vdW-DF2": 0.28, "RPBE": 0.36, "ωB97M-V": 0.38}, "agreement": "The slab's 4 methods with dispersion span 0.17 eV, or 81% of r²SCAN+rVV10's value.", "zero_point_term_to_add_eV": {"r²SCAN+rVV10": -0.01}}, {"quantity": "reaction energy to the lowest product found"}], "notes": ["Where two minima follow each other on the path, the saddle between them wasn't located. They can differ in conformation or in bonding.", "No rate is given, since the barrier or the vibrations that were calculated don't support one."], "states": {"about": "All of these are r²SCAN+rVV10's, unless a key names another method. An atom's number is its place in the cell, and a bonded neighbour is any atom within about 1.3 times the sum of the covalent radii, which at a saddle can be a mere contact. Energies count from the surface before the step, with any arriving gas far away. An imaginary wavenumber is from DFT's curvature along a direction that the optimiser's model gave, so its size is a lower limit. A slab's gap and edges are those of the whole thin slab at its k-points, surface states and underside included, so they aren't the material's own. Those points omit Γ, so they can overstate even the slab's gap, and serve only to compare states. The dipole is the whole cell's, and is positive where its positive end is on top.", "in_order": [{"state": "the surface before the step", "is": "a minimum", "energy_eV": 0.0, "lengths_Å": {"C78–Ga10": 5.06, "In77–As1": 4.59, "In77–C78": 2.17}, "bonded_neighbours_Å": {"As1": "Ga4 2.38, Ga6 2.42, Ga13 2.48", "Ga10": "As22 2.41, As7 2.41, As8 2.42", "In77": "C82 2.16, C78 2.17, As2 2.64", "C78": "H80 1.09, H81 1.09, H79 1.09, In77 2.17"}, "bader_charges_e": {"As1": -0.63, "Ga10": 0.65, "In77": 1.11, "C78": -0.4}, "gap_eV": {"r²SCAN+rVV10": 1.78, "HSE06-D3(BJ)": 2.17}, "band_edges_from_the_vacuum_eV": {"r²SCAN+rVV10": {"highest_filled": -5.04, "lowest_empty": -3.25}, "HSE06-D3(BJ)": {"highest_filled": -5.24, "lowest_empty": -3.06}}, "dipole_e_Å": 0.2}, {"state": "the path's start", "is": "a minimum", "energy_eV": -0.04, "lengths_Å": {"C78–Ga10": 3.07, "In77–As1": 2.92, "In77–C78": 2.16}, "bonded_neighbours_Å": {"As1": "Ga4 2.41, Ga6 2.46, Ga13 2.49, In77 2.92", "Ga10": "As8 2.41, As22 2.42, As7 2.42", "In77": "C78 2.16, C82 2.16, As2 2.74, As1 2.92", "C78": "H81 1.09, H79 1.09, H80 1.09, In77 2.16"}, "bader_charges_e": {"As1": -0.79, "Ga10": 0.7, "In77": 1.14, "C78": -0.38}, "gap_eV": {"r²SCAN+rVV10": 1.76, "HSE06-D3(BJ)": 2.15}, "dipole_e_Å": 0.19}, {"state": "the saddle", "is": "a saddle", "energy_eV": 0.17, "lengths_Å": {"C78–Ga10": 2.17, "In77–As1": 2.81, "In77–C78": 2.38}, "angles_deg": {"In77–C78–Ga10": 142, "C78–In77–As1": 97}, "imaginary_wavenumber_per_cm": 250, "bonded_neighbours_Å": {"As1": "Ga4 2.40, Ga6 2.48, Ga13 2.52, In77 2.81", "Ga10": "C78 2.17, As8 2.44, As7 2.45, As22 2.48", "In77": "C82 2.16, C78 2.38, As2 2.68, As1 2.81", "C78": "H81 1.08, H79 1.09, H80 1.09, Ga10 2.17, In77 2.38"}, "bader_charges_e": {"As1": -0.83, "Ga10": 0.83, "In77": 1.1, "C78": -0.54}, "gap_eV": {"r²SCAN+rVV10": 1.72, "HSE06-D3(BJ)": 2.11}, "dipole_e_Å": 0.34}, {"state": "intermediate 1", "is": "a minimum", "energy_eV": 0.14, "lengths_Å": {"C78–Ga10": 2.04, "In77–As1": 2.76, "In77–C78": 2.61}}, {"state": "the path's end", "is": "no minimum, but the point to which the atoms were dragged", "energy_eV": 0.18, "lengths_Å": {"C78–Ga10": 2.01, "In77–As1": 2.71, "In77–C78": 2.85}}]}, "structures": {"about": "Positions in Å of the reacting groups and the atoms that hold them, with the vacuum along +z. The slab is periodic in its plane, so two bonded atoms may be printed a cell apart. The minima and saddles are r²SCAN+rVV10's.", "the path's start": "As1 0.07 1.27 15.37; As2 3.96 1.30 15.32; Ga4 2.00 2.51 14.65; Ga6 -2.09 2.35 14.89; As7 -0.02 -4.54 15.47; As8 4.01 -4.52 15.47; Ga10 1.99 -3.35 14.85; Ga13 0.02 -0.10 13.29; As22 2.00 -1.52 13.26; In77 2.17 0.53 17.26; C78 1.97 -1.61 17.38; H79 2.88 -2.07 16.97; H80 1.10 -1.89 16.78; H81 1.82 -1.98 18.39; C82 2.11 2.18 18.65", "the saddle": "As1 0.09 1.33 15.32; As2 3.94 1.36 15.29; Ga4 2.00 2.59 14.58; Ga6 -2.11 2.38 14.89; As7 -0.03 -4.57 15.49; As8 4.01 -4.55 15.48; Ga10 1.98 -3.23 15.14; Ga13 0.06 -0.13 13.27; As22 2.00 -1.60 13.28; In77 2.13 0.58 17.11; C78 2.02 -1.76 16.73; H79 2.98 -1.51 16.31; H80 1.08 -1.41 16.29; H81 1.99 -2.25 17.70; C82 1.94 1.32 19.13"}, "notes_on_the_results": {"doubts": ["As relaxed, the path's start differs from the surface as it was built and described: it has gained 1 As–In bond."]}, "run_times": ["relaxations with the learned potential PET-MAD and D3(BJ) (85 atoms): 61 s on 8 vCPUs (Intel Xeon).", "search for the step's paths with the learned potential PET-MAD and D3(BJ) (85 atoms): 2,115 s on 16 vCPUs (AMD EPYC).", "r²SCAN+rVV10 relaxation in our DFT code, with the learned potential PET-MAD choosing the steps, 5 runs (85 atoms): 124 to 292 s each on 16 vCPUs (AMD EPYC, AMD EPYC 9755, Intel Xeon).", "r²SCAN+rVV10 single point in our DFT code, with a search for lower electronic states, 9 runs (85 atoms): 208 to 485 s each on 16 vCPUs (AMD EPYC 9755, Intel Xeon, Intel Xeon 6975P-C).", "r²SCAN+rVV10 search for saddles and their ends in our DFT code, with the learned potential PET-MAD choosing the steps (85 atoms): 2,984 s on 16 vCPUs (AMD EPYC).", "rev-vdW-DF2 single point in our DFT code, with a search for lower electronic states, 2 runs (85 atoms): 263 to 304 s each on 16 vCPUs (AMD EPYC 9755, Intel Xeon).", "RPBE single point in our DFT code, with a search for lower electronic states, 2 runs (85 atoms): 138 to 204 s each on 16 vCPUs (AMD EPYC 9755, Intel Xeon).", "HSE06-D3(BJ) single point in our DFT code, with a search for lower electronic states (85 atoms): 1,549 s on 16 vCPUs (AMD EPYC 9755).", "ωB97M-V single point in our DFT code, with a search for lower electronic states (85 atoms): 6,114 s on 16 vCPUs (AMD EPYC 9755).", "HSE06-D3(BJ) single point in our DFT code, with a search for lower electronic states (85 atoms): 29 s on one H100.", "ωB97M-V single point in our DFT code, with a search for lower electronic states (85 atoms): 66 s on one H100.", "rev-vdW-DF2 single points on 2 structures in our DFT code, with a search for lower electronic states (85 atoms): 1,113 s on 16 vCPUs (Intel Xeon).", "RPBE single points on 2 structures in our DFT code, with a search for lower electronic states (85 atoms): 234 s on 16 vCPUs (Intel Xeon).", "HSE06-D3(BJ) single points on 2 structures in our DFT code, with a search for lower electronic states (85 atoms): 49 s on one H100.", "ωB97M-V single points on 2 structures in our DFT code, with a search for lower electronic states (85 atoms): 131 s on one H100.", "r²SCAN+rVV10 force constants by finite differences in our DFT code, 3 runs (85 atoms): 1,860 to 11,322 s each on 16 vCPUs (AMD EPYC, Intel Xeon).", "search for the lowest product with the learned potential PET-MAD and D3(BJ) (85 atoms): 385 s on 16 vCPUs (AMD EPYC)."]}